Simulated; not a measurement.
{"material": "amorphous B₀.₉Ca₀.₁O₁.₄₅ on GaSb", "family": "amorphous insulators on silicon, germanium and other cubic channels", "design": {"channel": "GaSb", "host": "B", "guest": "Ca", "share": 0.1, "nitrogen": 0}, "what": "one periodic stack of amorphous B₀.₉Ca₀.₁O₁.₄₅ and GaSb(001), with two interfaces", "formula": "Ca8Ga48B72O128Sb40", "method": "A stack is periodic, with two abrupt interfaces on GaSb(001), and has no native oxide, interlayer, hydrogen or fixed charge. Both of the channel's faces end in Ga. The insulator has just enough extra anions to take the electrons of the faces' cut bonds. The insulator was melted and quenched between the faces by the learned potential PET-MAD, with every mass set to 25 u, under restraints that keep the channel whole, its back bonds free of anions, the anions apart and the film unpolarised. Then r²SCAN relaxed it for up to about eight steps at one k-point, with the channel's inner planes held, and lined up the two sides by the potentials at their atoms. The insulator's edges are medians over 6 cells of the glass alone, which PET-MAD quenched and r²SCAN relaxed. They are from PBE0 with 1/ε∞ of exact exchange, in one snapshot of PET-MAD's zero-point and 300 K vibrations. The channel's edges are HSE06's at r²SCAN's lattice, with the valence edge raised as spin–orbit coupling raises r²SCAN's. The code is our DFT code, but for the channel's lattice and spin–orbit shift and the glass's ε∞, which are VASP's.", "check_against_measurements": {"summary": "This method failed its check, against internal photoemission from one group on 12 channels and photoemission from seven groups on silicon. Between channels, a change in the insulator's conduction edge over the channel's valence edge was 0.68 eV off (root mean square), where 0.5 was allowed and predicting no change gives 0.70. A change of insulator was 0.69 eV off for electrons, against 0.64, and 0.87 for holes, against 0.92. Without silica, both were about twice as far off as predicting no change. Against internal photoemission, the conduction edges of insulators other than silica lay 0.5 eV too low on silicon, on average, and 0.5 eV too high on germanium. Barriers for holes were 0.7 eV too high on average, and Al₂O₃'s and HfO₂'s on silicon 0.9 to 2.3 eV too high. Nine of the alloy channels weren't compared, SiGe among them. The channel's gap, which the barrier for electrons subtracts, is unchecked, as are the density, the permittivity and the bonds.", "properties": {}}, "caveats": ["The potential feels no long-range field, and it sets where the ions near the interface end up, and so the interface's dipole. Melting eight pairs again in r²SCAN moved their mean barriers by up to 0.7 eV, and the standard errors leave that out.", "A stack has a gap if r²SCAN gives it over 0.3 eV at its one k-point. The others are averaged in, and the mean is unsound if they are the majority.", "By our own rule, a cell is partly crystallised if its cations' strongest Bragg peak is over half a perfect crystal's. Glassy ones have 0.15 to 0.4 of it, and some lie between.", "The hybrid's gaps of these glasses can miss those of real films by about 2 eV either way. Silica's is 9.9 eV against a measured 8.9 (Afanas'ev and Stesmans, 2000)."], "this_stack": {"electron_barrier_ev": 3.041, "hole_barrier_ev": 5.915, "r2scan_gap_at_one_k_point_ev": 1.131}, "mean_of_all_stacks": {"electron_barrier_ev": 3.424, "hole_barrier_ev": 5.532, "percent_with_a_gap": 90.0}, "partly_crystallised": false, "strongest_bragg_peak_of_the_cations": 0.149, "mean_atom_of_the_channel_faces": {"bonds_to_insulator_anions": 1.938, "bonds_to_insulator_cations": 0.0, "bonds_along_the_face": 0.0, "share_with_under_four_bonds": 0.062}, "largest_force_left_ev_angstrom": 0.892, "quench_ps": 14.7, "structure_from_learned_potential": {"lattice_angstrom": [[12.272, 0.0, 0.0], [0.0, 12.272, 0.0], [0.0, 0.0, 35.908]], "sites_fractional": [["Ga", 0.994, 0.9765, 0.4259], ["Ga", 0.2747, 0.3262, 0.4327], ["Ga", 0.9779, 0.4565, 0.4315], ["Ga", 0.2661, 0.7492, 0.4291], ["Ga", 0.5033, 0.0422, 0.4276], ["Ga", 0.7853, 0.2812, 0.4167], ["Ga", 0.4886, 0.4899, 0.426], ["Ga", 0.7734, 0.7831, 0.4204], ["Sb", 0.1218, 0.3785, 0.3823], ["Sb", 0.3611, 0.1477, 0.3879], ["Sb", 0.1288, 0.8634, 0.3852], ["Sb", 0.3729, 0.62, 0.3828], ["Sb", 0.6233, 0.3774, 0.383], ["Sb", 0.8818, 0.1174, 0.3838], ["Sb", 0.6126, 0.8856, 0.3849], ["Sb", 0.8792, 0.6197, 0.3885], ["Ga", 0.0021, 0.2478, 0.3412], ["Ga", 0.2509, 0.0014, 0.3447], ["Ga", 0.9986, 0.7463, 0.3429], ["Ga", 0.2471, 0.5008, 0.3406], ["Ga", 0.4974, 0.2483, 0.3423], ["Ga", 0.7468, 0.9987, 0.342], ["Ga", 0.4985, 0.7495, 0.3424], ["Ga", 0.7519, 0.5044, 0.3427], ["Sb", 0.125, 0.125, 0.299], ["Sb", 0.375, 0.375, 0.299], ["Sb", 0.125, 0.625, 0.299], ["Sb", 0.375, 0.875, 0.299], ["Sb", 0.625, 0.125, 0.299], ["Sb", 0.875, 0.375, 0.299], ["Sb", 0.625, 0.625, 0.299], ["Sb", 0.875, 0.875, 0.299], ["Ga", 0.0, 0.0, 0.2563], ["Ga", 0.25, 0.25, 0.2563], ["Ga", 0.0, 0.5, 0.2563], ["Ga", 0.25, 0.75, 0.2563], ["Ga", 0.5, 0.0, 0.2563], ["Ga", 0.75, 0.25, 0.2563], ["Ga", 0.5, 0.5, 0.2563], ["Ga", 0.75, 0.75, 0.2563], ["Sb", 0.125, 0.375, 0.2136], ["Sb", 0.375, 0.125, 0.2136], ["Sb", 0.125, 0.875, 0.2136], ["Sb", 0.375, 0.625, 0.2136], ["Sb", 0.625, 0.375, 0.2136], ["Sb", 0.875, 0.125, 0.2136], ["Sb", 0.625, 0.875, 0.2136], ["Sb", 0.875, 0.625, 0.2136], ["Ga", 0.0, 0.25, 0.1709], ["Ga", 0.25, 0.0, 0.1709], ["Ga", 0.0, 0.75, 0.1709], ["Ga", 0.25, 0.5, 0.1709], ["Ga", 0.5, 0.25, 0.1709], ["Ga", 0.75, 0.0, 0.1709], ["Ga", 0.5, 0.75, 0.1709], ["Ga", 0.75, 0.5, 0.1709], ["Sb", 0.125, 0.125, 0.1282], ["Sb", 0.375, 0.375, 0.1282], ["Sb", 0.125, 0.625, 0.1282], ["Sb", 0.375, 0.875, 0.1282], ["Sb", 0.625, 0.125, 0.1282], ["Sb", 0.875, 0.375, 0.1282], ["Sb", 0.625, 0.625, 0.1282], ["Sb", 0.875, 0.875, 0.1282], ["Ga", 0.9986, 0.0033, 0.0843], ["Ga", 0.2508, 0.2459, 0.0852], ["Ga", 0.0055, 0.4975, 0.0852], ["Ga", 0.2511, 0.7452, 0.0858], ["Ga", 0.5051, 0.9989, 0.0851], ["Ga", 0.7529, 0.2435, 0.0842], ["Ga", 0.5018, 0.4999, 0.0854], ["Ga", 0.7503, 0.7486, 0.0851], ["Sb", 0.129, 0.3704, 0.0422], ["Sb", 0.3804, 0.1234, 0.0434], ["Sb", 0.1258, 0.8722, 0.0458], ["Sb", 0.3678, 0.6123, 0.0426], ["Sb", 0.6227, 0.3682, 0.0436], ["Sb", 0.8721, 0.1198, 0.0378], ["Sb", 0.6375, 0.8824, 0.0412], ["Sb", 0.886, 0.6308, 0.0441], ["Ga", 0.9866, 0.266, 0.9989], ["Ga", 0.2564, 0.9893, 0.0047], ["Ga", 0.9904, 0.7756, 0.9998], ["Ga", 0.2829, 0.4506, 0.9972], ["Ga", 0.4811, 0.2622, 0.9988], ["Ga", 0.7874, 0.965, 0.9903], ["Ga", 0.4757, 0.7733, 0.0131], ["Ga", 0.775, 0.4808, 0.0107], ["B", 0.7531, 0.0395, 0.7443], ["O", 0.9255, 0.3236, 0.5336], ["O", 0.7602, 0.3853, 0.639], ["B", 0.8828, 0.3883, 0.7832], ["O", 0.8262, 0.3116, 0.7956], ["O", 0.5568, 0.1822, 0.9636], ["O", 0.7565, 0.4947, 0.9559], ["B", 0.9069, 0.0006, 0.7017], ["O", 0.4883, 0.9055, 0.8845], ["O", 0.8875, 0.6904, 0.8061], ["B", 0.6507, 0.6652, 0.749], ["O", 0.8938, 0.9654, 0.8429], ["O", 0.1317, 0.6137, 0.9121], ["O", 0.1824, 0.0637, 0.773], ["O", 0.8528, 0.5022, 0.535], ["B", 0.4771, 0.3423, 0.6406], ["O", 0.3687, 0.8521, 0.4393], ["O", 0.9046, 0.8705, 0.5072], ["Ca", 0.4234, 0.785, 0.7633], ["B", 0.3854, 0.1695, 0.6142], ["B", 0.3892, 0.8352, 0.9537], ["O", 0.6076, 0.7455, 0.7648], ["O", 0.8668, 0.3775, 0.9167], ["O", 0.2939, 0.3922, 0.8043], ["B", 0.1518, 0.4516, 0.4801], ["B", 0.6968, 0.565, 0.9271], ["O", 0.0438, 0.7773, 0.5391], ["B", 0.0529, 0.3709, 0.6514], ["B", 0.6494, 0.354, 0.5648], ["O", 0.0078, 0.9293, 0.6164], ["O", 0.6223, 0.636, 0.9468], ["O", 0.1215, 0.4542, 0.6614], ["O", 0.0676, 0.9107, 0.7766], ["B", 0.1188, 0.7559, 0.7071], ["B", 0.089, 0.0181, 0.7869], ["B", 0.9208, 0.5889, 0.5366], ["O", 0.0209, 0.0726, 0.8095], ["O", 0.1623, 0.4852, 0.7251], ["O", 0.3332, 0.9967, 0.5698], ["B", 0.6231, 0.0523, 0.6898], ["O", 0.4501, 0.89, 0.7085], ["O", 0.1554, 0.6131, 0.7737], ["B", 0.2532, 0.6208, 0.4993], ["B", 0.407, 0.5873, 0.5387], ["O", 0.6912, 0.5842, 0.7323], ["O", 0.63, 0.4818, 0.9044], ["B", 0.7893, 0.238, 0.83], ["B", 0.669, 0.0107, 0.4756], ["O", 0.1684, 0.1059, 0.5828], ["O", 0.9981, 0.0656, 0.7072], ["O", 0.9534, 0.3882, 0.6354], ["B", 0.8601, 0.7318, 0.8381], ["B", 0.0556, 0.3399, 0.8552], ["O", 0.306, 0.4947, 0.6791], ["B", 0.2106, 0.5668, 0.7465], ["B", 0.3413, 0.9175, 0.4697], ["B", 0.3976, 0.6056, 0.8912], ["O", 0.5702, 0.1339, 0.6701], ["B", 0.3136, 0.0697, 0.8522], ["O", 0.6178, 0.9456, 0.6795], ["O", 0.5573, 0.4161, 0.5598], ["B", 0.2215, 0.5693, 0.9299], ["O", 0.4676, 0.2026, 0.7192], ["O", 0.6842, 0.1993, 0.821], ["O", 0.1891, 0.8346, 0.7256], ["O", 0.4468, 0.6864, 0.8168], ["O", 0.2256, 0.9421, 0.471], ["B", 0.8294, 0.894, 0.4788], ["O", 0.3118, 0.0938, 0.6273], ["O", 0.0552, 0.5012, 0.4718], ["B", 0.539, 0.8693, 0.6874], ["O", 0.2029, 0.5041, 0.9593], ["O", 0.8837, 0.8591, 0.9825], ["O", 0.2033, 0.9313, 0.6113], ["B", 0.9453, 0.7763, 0.5198], ["B", 0.1274, 0.1413, 0.9513], ["Ca", 0.5667, 0.8106, 0.8408], ["O", 0.8843, 0.9556, 0.6679], ["B", 0.1644, 0.2438, 0.6839], ["B", 0.9111, 0.9682, 0.6313], ["O", 0.8531, 0.5001, 0.6796], ["B", 0.2065, 0.4362, 0.6912], ["O", 0.4341, 0.3481, 0.76], ["B", 0.8664, 0.3579, 0.879], ["B", 0.8387, 0.3929, 0.5362], ["O", 0.7327, 0.3573, 0.5404], ["O", 0.7397, 0.0553, 0.7811], ["O", 0.1775, 0.3467, 0.4708], ["O", 0.4779, 0.7584, 0.9572], ["O", 0.8719, 0.1594, 0.8368], ["O", 0.7752, 0.9965, 0.4832], ["O", 0.7265, 0.9694, 0.8788], ["B", 0.4229, 0.0591, 0.5615], ["O", 0.6831, 0.0877, 0.7193], ["B", 0.9401, 0.2199, 0.5467], ["B", 0.8326, 0.1283, 0.6], ["O", 0.8788, 0.8824, 0.4411], ["B", 0.2239, 0.1679, 0.7736], ["O", 0.5513, 0.0899, 0.7926], ["B", 0.5329, 0.6851, 0.9329], ["B", 0.9233, 0.066, 0.8288], ["B", 0.5846, 0.188, 0.9279], ["O", 0.3267, 0.597, 0.9201], ["O", 0.1229, 0.9717, 0.6681], ["B", 0.8383, 0.4156, 0.9496], ["Ca", 0.0275, 0.5771, 0.8176], ["O", 0.3185, 0.6002, 0.7353], ["O", 0.8644, 0.3697, 0.4445], ["O", 0.0359, 0.1692, 0.5401], ["Ca", 0.2378, 0.8404, 0.5431], ["O", 0.4185, 0.0175, 0.4706], ["B", 0.8612, 0.4272, 0.6524], ["O", 0.1216, 0.3919, 0.8297], ["O", 0.5505, 0.766, 0.671], ["O", 0.0787, 0.712, 0.9656], ["O", 0.4871, 0.5693, 0.5139], ["O", 0.5702, 0.7342, 0.4989], ["O", 0.443, 0.1516, 0.5823], ["O", 0.7311, 0.9942, 0.9453], ["O", 0.3994, 0.2671, 0.6324], ["B", 0.108, 0.9442, 0.6307], ["O", 0.2303, 0.3223, 0.6969], ["O", 0.0068, 0.5954, 0.5612], ["O", 0.7964, 0.1957, 0.6284], ["O", 0.8575, 0.1713, 0.5666], ["O", 0.3244, 0.182, 0.7591], ["B", 0.6566, 0.1163, 0.7985], ["O", 0.7815, 0.3103, 0.8629], ["O", 0.2289, 0.5132, 0.4996], ["O", 0.4927, 0.0336, 0.5339], ["B", 0.8745, 0.6458, 0.9015], ["O", 0.0823, 0.2538, 0.8765], ["B", 0.6335, 0.8159, 0.4876], ["O", 0.3064, 0.9815, 0.8747], ["Ca", 0.3084, 0.9144, 0.6715], ["O", 0.0536, 0.0338, 0.4678], ["O", 0.0788, 0.2653, 0.66], ["O", 0.4644, 0.9183, 0.8024], ["Ca", 0.6508, 0.4993, 0.6806], ["O", 0.9399, 0.4656, 0.7708], ["O", 0.3663, 0.8727, 0.9893], ["B", 0.6982, 0.0239, 0.9112], ["O", 0.4507, 0.4996, 0.7989], ["Ca", 0.9867, 0.5699, 0.7172], ["O", 0.5614, 0.2901, 0.9083], ["O", 0.0466, 0.2161, 0.9566], ["B", 0.4631, 0.9668, 0.5042], ["B", 0.0507, 0.6517, 0.9358], ["B", 0.74, 0.2882, 0.6205], ["B", 0.1638, 0.1774, 0.8826], ["B", 0.8019, 0.9185, 0.857], ["O", 0.3606, 0.7365, 0.6547], ["O", 0.8433, 0.9847, 0.732], ["B", 0.4046, 0.2479, 0.7467], ["O", 0.5658, 0.5902, 0.4541], ["O", 0.9576, 0.3939, 0.8594], ["O", 0.3858, 0.5501, 0.8591], ["O", 0.3935, 0.3673, 0.9814], ["B", 0.3929, 0.411, 0.7883], ["O", 0.4621, 0.6049, 0.6902], ["O", 0.1625, 0.252, 0.7876], ["O", 0.412, 0.5392, 0.574], ["B", 0.0953, 0.0615, 0.6897], ["O", 0.595, 0.9235, 0.4896], ["O", 0.3993, 0.3906, 0.4463], ["O", 0.9421, 0.6227, 0.9307], ["O", 0.0256, 0.7703, 0.7306], ["O", 0.7669, 0.6179, 0.9023], ["O", 0.4928, 0.6657, 0.898], ["B", 0.0932, 0.8464, 0.7484], ["O", 0.3367, 0.8661, 0.9238], ["B", 0.2538, 0.036, 0.5968], ["O", 0.1588, 0.7003, 0.5836], ["B", 0.361, 0.5638, 0.702], ["O", 0.1746, 0.1372, 0.6954], ["B", 0.6005, 0.3843, 0.905], ["O", 0.6331, 0.1149, 0.9059], ["O", 0.3883, 0.8809, 0.507], ["O", 0.1523, 0.0187, 0.5249], ["O", 0.7385, 0.8017, 0.4744], ["O", 0.8446, 0.0199, 0.6072], ["B", 0.4546, 0.7059, 0.6704], ["O", 0.5375, 0.3267, 0.6729], ["O", 0.1736, 0.1297, 0.9165], ["O", 0.9179, 0.6927, 0.8703], ["O", 0.3196, 0.653, 0.53], ["O", 0.6555, 0.2885, 0.5959], ["O", 0.8776, 0.3795, 0.9837], ["B", 0.3849, 0.9182, 0.8919], ["B", 0.1162, 0.0981, 0.5494], ["O", 0.4937, 0.4391, 0.6225], ["B", 0.1428, 0.0018, 0.4863], ["O", 0.1651, 0.0772, 0.9795], ["Ca", 0.2275, 0.6171, 0.6323], ["B", 0.197, 0.3417, 0.8062], ["B", 0.4686, 0.0261, 0.8073], ["O", 0.2208, 0.6989, 0.4754], ["O", 0.1276, 0.687, 0.6801], ["O", 0.3909, 0.0874, 0.8262], ["O", 0.6249, 0.0895, 0.4548], ["O", 0.8912, 0.6789, 0.5163], ["B", 0.4277, 0.5828, 0.8244], ["O", 0.2348, 0.1517, 0.8548], ["B", 0.0711, 0.6885, 0.5625], ["B", 0.5415, 0.63, 0.4877], ["O", 0.7785, 0.8115, 0.8468], ["B", 0.4877, 0.4623, 0.5844], ["B", 0.5252, 0.2206, 0.6885]]}, "structure_after_r2scan": {"lattice_angstrom": [[12.272, 0.0, 0.0], [0.0, 12.272, 0.0], [0.0, 0.0, 35.908]], "sites_fractional": [["Ga", 0.9909, 0.9738, 0.4263], ["Ga", 0.2753, 0.3146, 0.4295], ["Ga", 0.9799, 0.4546, 0.4305], ["Ga", 0.2619, 0.7472, 0.4279], ["Ga", 0.5041, 0.0325, 0.427], ["Ga", 0.7857, 0.2805, 0.416], ["Ga", 0.4868, 0.4825, 0.4247], ["Ga", 0.7732, 0.7786, 0.4181], ["Sb", 0.1217, 0.376, 0.3811], ["Sb", 0.3636, 0.1421, 0.3881], ["Sb", 0.1257, 0.8623, 0.3851], ["Sb", 0.3714, 0.6171, 0.3834], ["Sb", 0.6249, 0.3755, 0.3824], ["Sb", 0.8809, 0.1158, 0.3846], ["Sb", 0.6125, 0.8815, 0.3844], ["Sb", 0.8809, 0.6168, 0.3884], ["Ga", 0.9999, 0.2457, 0.3409], ["Ga", 0.2502, 0.0001, 0.3445], ["Ga", 0.9974, 0.7448, 0.3423], ["Ga", 0.2463, 0.5, 0.3401], ["Ga", 0.497, 0.2472, 0.3421], ["Ga", 0.7464, 0.9983, 0.3419], ["Ga", 0.4959, 0.7466, 0.3421], ["Ga", 0.7524, 0.5038, 0.3422], ["Sb", 0.125, 0.125, 0.299], ["Sb", 0.375, 0.375, 0.299], ["Sb", 0.125, 0.625, 0.299], ["Sb", 0.375, 0.875, 0.299], ["Sb", 0.625, 0.125, 0.299], ["Sb", 0.875, 0.375, 0.299], ["Sb", 0.625, 0.625, 0.299], ["Sb", 0.875, 0.875, 0.299], ["Ga", 0.0, 0.0, 0.2563], ["Ga", 0.25, 0.25, 0.2563], ["Ga", 0.0, 0.5, 0.2563], ["Ga", 0.25, 0.75, 0.2563], ["Ga", 0.5, 0.0, 0.2563], ["Ga", 0.75, 0.25, 0.2563], ["Ga", 0.5, 0.5, 0.2563], ["Ga", 0.75, 0.75, 0.2563], ["Sb", 0.125, 0.375, 0.2136], ["Sb", 0.375, 0.125, 0.2136], ["Sb", 0.125, 0.875, 0.2136], ["Sb", 0.375, 0.625, 0.2136], ["Sb", 0.625, 0.375, 0.2136], ["Sb", 0.875, 0.125, 0.2136], ["Sb", 0.625, 0.875, 0.2136], ["Sb", 0.875, 0.625, 0.2136], ["Ga", 0.0, 0.25, 0.1709], ["Ga", 0.25, 0.0, 0.1709], ["Ga", 0.0, 0.75, 0.1709], ["Ga", 0.25, 0.5, 0.1709], ["Ga", 0.5, 0.25, 0.1709], ["Ga", 0.75, 0.0, 0.1709], ["Ga", 0.5, 0.75, 0.1709], ["Ga", 0.75, 0.5, 0.1709], ["Sb", 0.125, 0.125, 0.1282], ["Sb", 0.375, 0.375, 0.1282], ["Sb", 0.125, 0.625, 0.1282], ["Sb", 0.375, 0.875, 0.1282], ["Sb", 0.625, 0.125, 0.1282], ["Sb", 0.875, 0.375, 0.1282], ["Sb", 0.625, 0.625, 0.1282], ["Sb", 0.875, 0.875, 0.1282], ["Ga", 0.9995, 0.0021, 0.0841], ["Ga", 0.2506, 0.2464, 0.0851], ["Ga", 0.0061, 0.4977, 0.0851], ["Ga", 0.2522, 0.7428, 0.0855], ["Ga", 0.5066, 0.9984, 0.0849], ["Ga", 0.7523, 0.2425, 0.0838], ["Ga", 0.5014, 0.4991, 0.085], ["Ga", 0.7502, 0.7488, 0.0851], ["Sb", 0.1308, 0.3725, 0.0409], ["Sb", 0.3816, 0.1238, 0.0427], ["Sb", 0.1251, 0.868, 0.045], ["Sb", 0.3663, 0.6084, 0.0402], ["Sb", 0.6185, 0.3638, 0.0419], ["Sb", 0.871, 0.1166, 0.0367], ["Sb", 0.6384, 0.8816, 0.0393], ["Sb", 0.8861, 0.6308, 0.0431], ["Ga", 0.9867, 0.2646, 0.0001], ["Ga", 0.2552, 0.9896, 0.006], ["Ga", 0.992, 0.7709, 0.9983], ["Ga", 0.2828, 0.4482, 0.9934], ["Ga", 0.4791, 0.2585, 0.9957], ["Ga", 0.791, 0.9591, 0.9888], ["Ga", 0.4741, 0.7724, 0.0131], ["Ga", 0.7712, 0.4801, 0.012], ["B", 0.765, 0.0198, 0.7517], ["O", 0.9224, 0.3152, 0.5408], ["O", 0.757, 0.3992, 0.6524], ["B", 0.9031, 0.369, 0.792], ["O", 0.8569, 0.2809, 0.8004], ["O", 0.5539, 0.1729, 0.9603], ["O", 0.7557, 0.4962, 0.9552], ["B", 0.9021, 0.9772, 0.7059], ["O", 0.4949, 0.9094, 0.8818], ["O", 0.9017, 0.6864, 0.7997], ["B", 0.6548, 0.7132, 0.7539], ["O", 0.9093, 0.949, 0.8496], ["O", 0.1194, 0.6056, 0.9077], ["O", 0.1807, 0.0706, 0.7772], ["O", 0.8426, 0.4903, 0.5463], ["B", 0.4706, 0.3251, 0.645], ["O", 0.3648, 0.8516, 0.4369], ["O", 0.9017, 0.8526, 0.5065], ["Ca", 0.4071, 0.8039, 0.764], ["B", 0.3903, 0.1429, 0.6187], ["B", 0.3916, 0.8377, 0.9526], ["O", 0.6086, 0.796, 0.7672], ["O", 0.8775, 0.3877, 0.9176], ["O", 0.2874, 0.414, 0.7964], ["B", 0.1557, 0.4442, 0.4769], ["B", 0.6937, 0.5613, 0.9266], ["O", 0.0399, 0.761, 0.5387], ["B", 0.0438, 0.4037, 0.6567], ["B", 0.6425, 0.3445, 0.5737], ["O", 0.9963, 0.9529, 0.6186], ["O", 0.62, 0.6342, 0.9452], ["O", 0.1331, 0.47, 0.6589], ["O", 0.0674, 0.9158, 0.7804], ["B", 0.128, 0.7774, 0.7071], ["B", 0.0919, 0.021, 0.7929], ["B", 0.9114, 0.5775, 0.5442], ["O", 0.0293, 0.0704, 0.8185], ["O", 0.1455, 0.5095, 0.7237], ["O", 0.3315, 0.9753, 0.5717], ["B", 0.6349, 0.0528, 0.6978], ["O", 0.4416, 0.8893, 0.7071], ["O", 0.1365, 0.6223, 0.776], ["B", 0.2594, 0.6129, 0.4967], ["B", 0.409, 0.5713, 0.5387], ["O", 0.6968, 0.6289, 0.7397], ["O", 0.6252, 0.4743, 0.9052], ["B", 0.8029, 0.2242, 0.8363], ["B", 0.6682, 0.0002, 0.4759], ["O", 0.1782, 0.0994, 0.5838], ["O", 0.9827, 0.0566, 0.7102], ["O", 0.946, 0.4382, 0.6431], ["B", 0.8643, 0.723, 0.8315], ["B", 0.0688, 0.3458, 0.8592], ["O", 0.3067, 0.5052, 0.685], ["B", 0.1951, 0.5801, 0.7486], ["B", 0.3413, 0.9125, 0.4686], ["B", 0.3914, 0.6135, 0.8884], ["O", 0.5979, 0.1439, 0.6785], ["B", 0.336, 0.0983, 0.8566], ["O", 0.617, 0.9497, 0.6856], ["O", 0.5461, 0.3922, 0.5639], ["B", 0.2144, 0.5678, 0.9259], ["O", 0.474, 0.1961, 0.7243], ["O", 0.6971, 0.1903, 0.8245], ["O", 0.1957, 0.849, 0.7307], ["O", 0.4576, 0.6939, 0.8125], ["O", 0.2245, 0.9358, 0.4722], ["B", 0.8266, 0.882, 0.4784], ["O", 0.3146, 0.0675, 0.6304], ["O", 0.0586, 0.496, 0.4712], ["B", 0.5384, 0.8712, 0.6903], ["O", 0.2034, 0.4972, 0.9537], ["O", 0.8918, 0.8589, 0.9788], ["O", 0.1889, 0.9239, 0.613], ["B", 0.9377, 0.7602, 0.5216], ["B", 0.1326, 0.1474, 0.9537], ["Ca", 0.5734, 0.8311, 0.8353], ["O", 0.8842, 0.9297, 0.6723], ["B", 0.1387, 0.2664, 0.6908], ["B", 0.9023, 0.9761, 0.638], ["O", 0.8446, 0.5074, 0.6959], ["B", 0.2012, 0.4532, 0.693], ["O", 0.4416, 0.3461, 0.7626], ["B", 0.8769, 0.3589, 0.8813], ["B", 0.8334, 0.3802, 0.546], ["O", 0.7304, 0.3375, 0.5509], ["O", 0.7631, 0.0408, 0.7886], ["O", 0.1768, 0.3389, 0.4674], ["O", 0.4775, 0.7583, 0.9553], ["O", 0.8736, 0.1398, 0.8485], ["O", 0.7734, 0.9843, 0.4847], ["O", 0.7264, 0.9522, 0.8762], ["B", 0.4219, 0.0379, 0.5636], ["O", 0.6957, 0.0763, 0.7285], ["B", 0.9591, 0.2146, 0.5507], ["B", 0.8499, 0.1436, 0.6057], ["O", 0.8767, 0.8764, 0.4408], ["B", 0.2227, 0.1744, 0.7771], ["O", 0.5784, 0.0483, 0.8022], ["B", 0.5305, 0.6841, 0.9315], ["B", 0.9332, 0.0537, 0.8383], ["B", 0.5863, 0.1766, 0.9253], ["O", 0.315, 0.6077, 0.9153], ["O", 0.1202, 0.9921, 0.6687], ["B", 0.8395, 0.4192, 0.9506], ["Ca", 0.0402, 0.5769, 0.828], ["O", 0.3049, 0.6132, 0.7403], ["O", 0.866, 0.3688, 0.4434], ["O", 0.0593, 0.1817, 0.54], ["Ca", 0.2352, 0.8252, 0.5364], ["O", 0.4191, 0.0102, 0.4709], ["B", 0.8549, 0.4488, 0.6649], ["O", 0.139, 0.4008, 0.8353], ["O", 0.5578, 0.7669, 0.6757], ["O", 0.0774, 0.7045, 0.9627], ["O", 0.498, 0.5566, 0.5177], ["O", 0.5705, 0.7236, 0.4997], ["O", 0.445, 0.1275, 0.5861], ["O", 0.7381, 0.9857, 0.9422], ["O", 0.4102, 0.2332, 0.6398], ["B", 0.0986, 0.9556, 0.6325], ["O", 0.2158, 0.3384, 0.7013], ["O", 0.0046, 0.5846, 0.5653], ["O", 0.8282, 0.2385, 0.6249], ["O", 0.8992, 0.1423, 0.5725], ["O", 0.3213, 0.1871, 0.7608], ["B", 0.6765, 0.098, 0.806], ["O", 0.794, 0.3068, 0.8652], ["O", 0.2396, 0.5051, 0.4934], ["O", 0.4897, 0.0172, 0.5351], ["B", 0.8663, 0.6395, 0.8979], ["O", 0.0942, 0.2602, 0.8802], ["B", 0.6322, 0.8051, 0.4874], ["O", 0.3236, 0.0085, 0.8778], ["Ca", 0.2972, 0.8958, 0.6693], ["O", 0.0521, 0.0286, 0.4688], ["O", 0.0486, 0.2992, 0.6706], ["O", 0.4293, 0.9323, 0.8045], ["Ca", 0.6514, 0.5057, 0.698], ["O", 0.9481, 0.4559, 0.7815], ["O", 0.3662, 0.8717, 0.988], ["B", 0.7009, 0.0127, 0.9089], ["O", 0.4557, 0.5056, 0.7974], ["Ca", 0.962, 0.5955, 0.7372], ["O", 0.5659, 0.2793, 0.9051], ["O", 0.0491, 0.2197, 0.9571], ["B", 0.4635, 0.9543, 0.5038], ["B", 0.0435, 0.6487, 0.933], ["B", 0.7468, 0.3104, 0.6287], ["B", 0.1844, 0.1955, 0.8878], ["B", 0.8089, 0.9049, 0.8567], ["O", 0.3766, 0.7268, 0.6528], ["O", 0.8424, 0.9527, 0.7366], ["B", 0.4077, 0.2468, 0.7497], ["O", 0.5599, 0.5806, 0.4551], ["O", 0.9679, 0.3945, 0.8605], ["O", 0.3783, 0.5651, 0.8546], ["O", 0.3902, 0.3608, 0.9764], ["B", 0.3948, 0.4201, 0.7866], ["O", 0.4603, 0.6157, 0.6999], ["O", 0.1645, 0.2588, 0.7924], ["O", 0.4015, 0.5201, 0.5735], ["B", 0.0793, 0.0718, 0.6925], ["O", 0.5927, 0.9128, 0.4896], ["O", 0.401, 0.3774, 0.4429], ["O", 0.9332, 0.6286, 0.9276], ["O", 0.0322, 0.7846, 0.7297], ["O", 0.7599, 0.6108, 0.8991], ["O", 0.4901, 0.6629, 0.8967], ["B", 0.0971, 0.8557, 0.7514], ["O", 0.3442, 0.8753, 0.9221], ["B", 0.2533, 0.0191, 0.5983], ["O", 0.1643, 0.6893, 0.581], ["B", 0.3559, 0.5757, 0.7085], ["O", 0.1445, 0.1583, 0.7001], ["B", 0.599, 0.376, 0.9049], ["O", 0.6352, 0.1031, 0.903], ["O", 0.3888, 0.8686, 0.5051], ["O", 0.154, 0.0156, 0.5255], ["O", 0.7355, 0.7918, 0.473], ["O", 0.8284, 0.0479, 0.6246], ["B", 0.4621, 0.7059, 0.6743], ["O", 0.5309, 0.3272, 0.6779], ["O", 0.1947, 0.1467, 0.921], ["O", 0.911, 0.6755, 0.8645], ["O", 0.3263, 0.6397, 0.5277], ["O", 0.6506, 0.3041, 0.6095], ["O", 0.875, 0.3803, 0.9842], ["B", 0.3949, 0.9307, 0.892], ["B", 0.1279, 0.0982, 0.5498], ["O", 0.4613, 0.417, 0.6239], ["B", 0.142, 0.9977, 0.4868], ["O", 0.1595, 0.0748, 0.9806], ["Ca", 0.2369, 0.6171, 0.6309], ["B", 0.2017, 0.3537, 0.8076], ["B", 0.4705, 0.0298, 0.8128], ["O", 0.2235, 0.6981, 0.4763], ["O", 0.1502, 0.7306, 0.6761], ["O", 0.4148, 0.1135, 0.8303], ["O", 0.6258, 0.0784, 0.4548], ["O", 0.8778, 0.665, 0.5233], ["B", 0.4309, 0.5929, 0.8215], ["O", 0.2616, 0.1833, 0.8603], ["B", 0.0714, 0.6761, 0.5628], ["B", 0.5434, 0.6181, 0.4893], ["O", 0.7855, 0.8048, 0.8397], ["B", 0.4704, 0.4401, 0.5864], ["B", 0.5341, 0.2218, 0.6942]]}, "definitions": "The barrier for holes is the channel's valence edge less the insulator's, and that for electrons is the insulator's conduction edge less the channel's. By our own rule, the glass's valence edge passes over one filled level for every 20 anions, which in oxides usually puts it 0.2 to 0.7 eV under the highest, and with nitrogen can put it further. Its conduction edge passes over up to as many empty levels that are spread over fewer than ten atoms.", "run_times": ["r²SCAN and HSE06 on the channel's crystal in our DFT code (8 atoms): 64 s on 16 vCPUs (AMD EPYC).", "melt, quench and vibrations of the glass with PET-MAD, 6 runs (130 atoms): 1,151 to 3,018 s each on 4 vCPUs (AMD EPYC, Intel Xeon).", "r²SCAN relaxation of the glass in our DFT code, 6 runs (130 atoms): 598 to 2,719 s each on 16 vCPUs (AMD EPYC, Intel Xeon).", "levels of the glass in our DFT code, once with HSE06 and twice with dielectric-dependent PBE0, 6 runs (130 atoms): 242 to 724 s each on 16 vCPUs (AMD EPYC, Intel Xeon).", "melt and quench of the insulator on the channel with PET-MAD, 10 runs (296 atoms): 656 to 1,922 s each on 16 vCPUs (AMD EPYC, Intel Xeon).", "r²SCAN relaxation of the stack in our DFT code, 10 runs (296 atoms): 327 to 1,690 s each on 16 vCPUs (AMD EPYC, Intel Xeon)."]}